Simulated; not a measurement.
{"formula": "Pb3TiO6", "space_group": "Cmc2_1", "property": "spin–orbit splittings at the band edges", "method": {"name": "r²SCAN with spin–orbit coupling", "program": "dft", "known_error": "In our tests on 11 semiconductors with no atom heavier than tellurium, r²SCAN's split-off energies were typically 5% under the measured ones (in Carrier and Wei, arXiv:cond-mat/0403409), while its gaps are usually too narrow, and its spin splittings have had only one test against measurement (Sakano et al., arXiv:1205.3005)."}, "notes": ["The bands, and so the gap, were made self-consistent with spin–orbit coupling, with no atom moved.", "Coordinates of k are in the reciprocal axes of the conventional cell.", "The remaining notes are on the crystal's structure and ground state.", "The gap in r²SCAN is typically 20 to 30% too narrow, by our tests."], "values": {"r²SCAN_gap_without_the_coupling_eV": 1.37, "r²SCAN_gap_with_the_coupling_eV": 1.34, "valence_top_at": "near k = (0, 0.33, 0.12)", "conduction_bottom_at": "zone-boundary point k = (0, 1, 0)", "valence_spin_splitting_meV": 2, "conduction_spin_splitting_meV": 0, "conduction_spin_splitting_coefficient_α_eV_Å": "under 0.05"}, "structure": {"cell": {"a": 9.422, "b": 12.106, "c": 5.428}, "sites": [["Pb", "4a", 0, 0.092, 0], ["Pb", "8b", 0.1904, 0.3976, 0.0466], ["Ti", "4a", 0, 0.2729, 0.5668], ["O", "4a", 0, 0.234, 0.2396], ["O", "4a", 0, 0.4166, 0.5878], ["O", "8b", 0.1464, 0.0172, 0.2752], ["O", "8b", 0.1466, 0.2148, 0.7567]], "relaxed_in": "r²SCAN", "starting_structure": "a calculated one from the Alexandria database"}, "ground_state": {"method": "r²SCAN", "program": "dft", "energy_above_hull_meV_per_atom": 105, "magnetic_order": "none"}, "notes_on_the_results": {"notes": ["Without the coupling, neither edge is a threefold level that lies clear of the other bands, so no split-off energy is given.", "Spins at the valence edge: the band's two branches lie 1.6 meV apart. The edge is a valley away from the k-points at which time reversal makes them meet, so it has no linear coefficient.", "Spins at the conduction edge: the band's two branches lie within 1 meV of each other. Near the zone-boundary point k = (0, 1, 0) they have no splitting that is linear in k, or one with a coefficient under 0.05 eV Å."]}, "run_times": {"this_property": ["r²SCAN+SOC single point with band energies (20 atoms, 32 k-points, with a search for the band edges over many further k-points): 83 s on 16 vCPUs (AMD EPYC)."]}}